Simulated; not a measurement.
{"material": "amorphous Si₇₈B₂₂ oxynitride with 70% N", "nominal_atomic_percent": {"B": 9.17, "N": 40.83, "O": 17.5, "Si": 32.5}, "how_its_cells_were_made": "The learned potential PET-MAD-S 1.6 cooled 6 melts of about 101 atoms (starting temperature 3900 to 4300 K) at 110 to 120 K/ps, with its pressure corrected to DFT's, to 45% of their starting temperature, and then to 300 K in a few ps. VASP, in r²SCAN+rVV10 without spin, then relaxed each glass's atoms and volume at 0 K. Springs kept the hot anions from pairing. So fast a quench leaves more disorder than a real glass has, and the composition may really crystallise or unmix.", "cell": "Number 2 of 6. One cell's values scatter about the glass's.", "atoms_in_the_cell": {"B": 10, "N": 42, "O": 18, "Si": 33}, "structure": {"method": "A learned potential's quench, last relaxed in r²SCAN+rVV10 by our DFT code.", "cubic_cell_side_angstrom": 10.377, "positions_angstrom": {"B": [[6.47, 9.17, 8.07], [9.52, 7.28, 0.22], [4.51, 3.83, 3.88], [7.59, 9.74, 3.92], [9.17, 7.89, 3.96], [6.8, 3.77, 4.84], [2.52, 3.02, 7.67], [7.36, 0.04, 10.02], [9.42, 4.6, 7.19], [10.13, 4.54, 9.61]], "N": [[8.14, 3.38, 4.59], [0.96, 4.34, 0.1], [8.57, 7.27, 5.13], [5.89, 3.53, 3.8], [3.76, 6.96, 3.77], [1.99, 2.24, 8.7], [7.54, 1.07, 6.4], [10.01, 4.88, 5.73], [6.2, 4.1, 6.15], [10.22, 9.87, 0.63], [5.35, 9.84, 7.44], [8.64, 3.25, 7.5], [8.07, 5.59, 7.57], [9.96, 1.82, 4.83], [0.11, 6.73, 1.11], [4.22, 8.1, 9.09], [10.17, 0.79, 8.08], [6.83, 4.53, 1.38], [2.08, 8.62, 2.04], [7.42, 10.26, 1.09], [4.11, 4.23, 2.53], [6.14, 3.96, 9.01], [3.17, 8.88, 5.43], [0.08, 4.92, 8.24], [8.58, 8.96, 3.2], [7.3, 8.21, 7.46], [3.56, 3.05, 0.07], [3.6, 3.94, 7.72], [2.43, 1.07, 4.39], [1.91, 5.78, 2.41], [2.36, 9.92, 7.76], [6.68, 6.57, 9.74], [5.49, 1.88, 1.56], [8.83, 4.48, 10.29], [3.75, 3.58, 5.05], [0.71, 7.41, 6.68], [8.18, 1.02, 9.39], [9.76, 4.34, 2.62], [7.42, 0.77, 3.65], [9.5, 7.29, 9.15], [4.43, 7.08, 1.41], [0.14, 7.35, 3.88]], "O": [[4.26, 0.41, 9.76], [8.43, 7.88, 0.81], [2.6, 0.83, 1.25], [4.15, 5.7, 9.48], [0.49, 0.19, 2.91], [6.66, 9.43, 9.4], [0.65, 9.88, 5.61], [3.5, 6.64, 6.8], [1.87, 6.87, 8.97], [1.24, 3.55, 4.12], [4.3, 9.63, 3.08], [0.45, 1.89, 0.22], [5.66, 7.14, 5.59], [1.96, 2.37, 6.51], [5.0, 1.98, 7.11], [6.9, 9.22, 4.96], [5.0, 0.68, 5.03], [8.19, 2.33, 1.71]], "Si": [[5.83, 0.74, 6.42], [8.49, 3.91, 1.57], [9.9, 3.69, 4.39], [0.58, 5.11, 1.58], [5.1, 7.08, 10.21], [7.9, 6.99, 8.5], [4.42, 4.0, 9.24], [3.35, 6.8, 8.4], [8.74, 9.28, 1.51], [8.6, 1.56, 7.73], [3.7, 10.27, 4.5], [10.15, 6.55, 5.41], [7.13, 7.83, 5.79], [1.69, 8.87, 6.38], [7.13, 4.93, 10.11], [9.87, 0.77, 9.86], [3.58, 5.82, 2.49], [4.07, 7.37, 5.39], [3.71, 8.23, 2.53], [8.24, 1.7, 4.87], [5.65, 3.56, 2.1], [4.0, 9.74, 8.53], [7.06, 1.21, 2.05], [1.74, 2.87, 10.22], [1.41, 1.0, 7.73], [0.72, 0.64, 4.42], [4.05, 1.47, 0.62], [0.45, 6.62, 8.23], [1.05, 7.28, 2.43], [4.68, 3.44, 6.46], [1.34, 10.13, 1.6], [2.33, 2.7, 4.87], [7.18, 4.16, 7.54]]}}, "density": {"method": "The volume that VASP's r²SCAN+rVV10 gave after the learned potential's quench.", "known_error": "It was 4% from the measured density (root mean square) in 45 oxide glasses and dense films.", "g_per_cm3": 2.84}, "thermal_conductivity": {"method": "Calculated by the harmonic theory of Allen and Feldman, in r²SCAN+rVV10 without spin, by our plane-wave PAW DFT code. That relaxed the cell's atoms again at its volume, to 0.003 eV/Å, and found its force constants by perturbation theory, at 500 eV and Γ. They were interpolated to 4×4×4 wavevectors, with the long-ranged forces of the Born charges. A mode's diffusivity sums its couplings to the others by the heat flux, and we gave that sum's delta function a Gaussian's standard deviation of 1.9 meV, which is four spacings of the lower half of the modes. The modes have Bose–Einstein statistics, and the structure is frozen at every temperature. Anharmonicity, the long free paths of sound waves, any electrons' heat and a film's interfaces are left out.", "known_error": "It usually reads low, and it failed its check on films. For about 55 bulk oxide glasses at room temperature, it gave a median 0.8 of the measured value, and 0.65 to 1.1 for eight in ten. About a quarter of those were measured as diffusivities, which we multiplied by our own heat capacities. For 19 oxide and nitride films the median was 0.8 too, but that range was 0.5 to 1.6, and it predicted the changes between one laboratory's films no better than assuming none. In–Zn and In–Ga–Zn oxides read 0.45 to 0.75, and no oxide of Hf or Zr could be checked. Other temperatures are nearly unchecked, and the cold values can be much lower still, as Si₃N₄'s was at 100 K.", "cautions": ["Some of these results are doubtful; see the notes after them."], "at_300_k_w_per_m_k": 1.27, "along_x_y_and_z_at_300_k_w_per_m_k": [1.34, 1.06, 1.41], "by_temperature_w_per_m_k": {"100 K": 0.474, "150 K": 0.755, "200 K": 0.974, "250 K": 1.14, "300 K": 1.27, "400 K": 1.44, "500 K": 1.55, "600 K": 1.62}, "notes_on_the_results": {"cautions": ["In this cell, halving or doubling the Gaussian changes the value at 100 K by 15%."]}}, "dielectric_response": {"method": "Perturbation theory in r²SCAN+rVV10 by our DFT code, on a shifted 2×2×2 mesh, with the ions' part from the harmonic modes at Γ. One soft mode can dominate that part in a cell.", "known_error": "These weren't themselves checked against measurements. In 356 oxide cells both constants were a median 2% above those of a method in VASP, whose static constant erred by about 25% against measured oxides. That one was 1.6 to 1.8 times too high for five of nine films with much La or Zr, and only 0.4 to 0.6 of the four highest measured constants, those of Nb₂O₅, SrTa₂O₆, LaLuO₃ and a bismuth borate.", "electronic_dielectric_constant": 3.58, "static_dielectric_constant": 6.96, "mean_born_charges_e": {"B": 2.09, "N": -2.28, "O": -1.95, "Si": 3.33}}, "run_times": ["r²SCAN+rVV10 relaxation, perturbation theory with a field and Allen–Feldman sums in our DFT code (103 atoms): 328 s on 16 vCPUs (AMD EPYC)."]}